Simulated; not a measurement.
{"series": "Capture at the (-1/-2) level of H_i in zinc-blende GaAs, alone and with a neighbouring defect", "what_changes": "the neighbour", "about": "These values are gathered from the members' own records, and the series may have further members that aren't given here. A pair of members is compared in the methods that have both. The methods disagree on it if two put it in opposite orders, each by more than any stated margin, and it's otherwise too close to tell if one is within that margin. Signs are counted likewise. A percentage is null where the mean size is within the margin. Agreement between methods doesn't show that they're right.", "quantities": [{"quantity": "the level above the valence band, in eV", "methods_and_checks": ["DFT, in supercells of 120 to 224 sites, with the screened hybrid HSE06, r²SCAN with 1/ε∞ of exact exchange (DD-r²SCAN), the middle-range hybrid HISS and plain r²SCAN. Each has its own band edges and its own curves, along the line between the two charges' minima. A small v is a vacancy. HSE06's levels passed their lab check, missing 55 measured ones, mostly in Si, Ge and GaN, by 0.13 eV on average (10% of the gap), while HISS's and r²SCAN's failed it. HSE06's differences within a host missed by 0.14 eV, nearly their own mean size, its only three in oxides were about 0.4 eV too shallow, and no gate oxide or silicon nitride was checked."], "members": [{"member": "v_As–H_i", "note": "-1 is never the stable charge. Its own record has further notes. The search for starts, in HSE06 or r²SCAN, met a state well under its own lowest v_As–H_i(-2), at this charge or another, in which the host had rearranged further or another defect had formed. That state wasn't taken as a start.", "HSE06": 1.06, "HISS": 1.23}, {"member": "v_Ga–H_i", "HSE06": 0.45}]}, {"quantity": "the mean of the two charges' relaxation energies, in eV", "methods_and_checks": ["DFT, in supercells of 120 to 224 sites, with the screened hybrid HSE06, r²SCAN with 1/ε∞ of exact exchange (DD-r²SCAN), the middle-range hybrid HISS and plain r²SCAN. Each has its own band edges and its own curves, along the line between the two charges' minima. A small v is a vacancy. These missed their lab check: 20 in HSE06, mostly in GaN, were too large by 0.17 eV on average (53% of their mean), as an offset and not a factor, though changes within a host were good to 28%."], "members": [{"member": "v_As–H_i", "note": "-1 is never the stable charge. Its own record has further notes."}, {"member": "v_Ga–H_i"}]}, {"quantity": "the classical barrier to capturing an electron, in eV, where the level is in the gap and the curves give one under 2.5", "methods_and_checks": ["DFT, in supercells of 120 to 224 sites, with the screened hybrid HSE06, r²SCAN with 1/ε∞ of exact exchange (DD-r²SCAN), the middle-range hybrid HISS and plain r²SCAN. Each has its own band edges and its own curves, along the line between the two charges' minima. A small v is a vacancy. These missed their lab check: half of 16 in HSE06 were 0.12 to 2.3 eV where the measured activation energy is under 0.09, so a high one doesn't show that the real capture is slow."], "members": [{"member": "v_As–H_i", "note": "-1 is never the stable charge. Its own record has further notes."}, {"member": "v_Ga–H_i"}]}, {"quantity": "the classical barrier to capturing a hole, in eV, where the level is in the gap and the curves give one under 2.5", "methods_and_checks": ["DFT, in supercells of 120 to 224 sites, with the screened hybrid HSE06, r²SCAN with 1/ε∞ of exact exchange (DD-r²SCAN), the middle-range hybrid HISS and plain r²SCAN. Each has its own band edges and its own curves, along the line between the two charges' minima. A small v is a vacancy. These missed their lab check: half of 16 in HSE06 were 0.12 to 2.3 eV where the measured activation energy is under 0.09, so a high one doesn't show that the real capture is slow."], "members": [{"member": "v_As–H_i", "note": "-1 is never the stable charge. Its own record has further notes. HSE06's rests on an extended curve."}, {"member": "v_Ga–H_i", "note": "HSE06's, DD-r²SCAN's and r²SCAN's rest on an extended curve."}]}]}